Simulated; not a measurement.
{"material": "amorphous SiO₂/largely crystalline HfO₂ with an oxide layer of 75% Rb and 25% Ta", "family": "dipole layers between amorphous silica and largely crystalline hafnia", "design": {"dopant": "Ta", "codopant": "Rb", "share": 75}, "added_cations_1e14_per_cm2": {"Rb": 5.44, "Ta": 1.81}, "method": "Learned potentials made this structure. NEP89 quenched the two films, and PET-MAD relaxed them, and then, with every mass set to 25 u, melted the middle of the stack at 5000 K, held it at 3200 K for 4.5 ps, cooled it to 1400 K in 9 ps and then to 100 K, and relaxed it. r²SCAN at 500 eV (PAW, Γ point, dipole correction) then relaxed it for up to 12 steps, towards 0.12 eV/Å. Atoms tagged 0 stayed where the potentials put them, and those tagged 2 moved as one body. The undoped stacks' and crystalline oxides' values were calculated beforehand in the DFT code, with the same PAW files. A threshold shift is the vacuum step of a blank, which is the same stack with a layer of HfO₂, less this stack's.", "check_against_measurements": "This method missed its check: for six elements, differences between mean shifts were 0.32 V off, where 0.25 was allowed and predicting no change gives 0.44. That supports a large change's direction, and not its size. The other quantities are unchecked. No measured shift was compared for Rb.", "limits": "There is no silicon channel, gate metal or fixed charge, and the layer was put at the interface by hand. The potentials have no explicit long-range electrostatics. PET-MAD's energies favour large dipoles more than r²SCAN's do, so it probably exaggerates differences between layers. The slab's free faces can set its gap. The melt's height is fixed by an assumed volume for each oxide, which the added thickness mostly repeats.", "note": "This is one small glass. Its step scatters from glass to glass by 0.6 to 1.2 V, depending on the layer, so only the mean of many is a prediction. A state's shares are as the DFT code divides it among the atoms, and another division would give other shares.", "zero_of_the_shifts": "The blank only adds HfO₂ to HfO₂, which should shift nothing, yet its vacuum step lies 0.26 ± 0.05 V from that of the stack with no layer, for an unknown cause. So the zero of these shifts is unsure by about that much, and those from the blank were mostly more negative than the measured ones.", "threshold_shift_of_all_cells_V": {"mean": -1.514, "standard_error": 0.102, "cells": 122, "mean_from_the_stack_with_no_layer": -1.242}, "r2SCAN": {"vacuum_step_hafnia_less_silica_eV": 1.48, "slab_gap_eV": 2.435, "highest_filled_state_shares": {"O": 0.91, "Si": 0.0, "Hf": 0.06, "Rb": 0.03, "Ta": 0.0}, "lowest_empty_state_shares": {"O": 0.73, "Si": 0.25, "Hf": 0.0, "Rb": 0.02, "Ta": 0.0}, "threshold_shift_V": -3.176, "largest_force_left_eV_per_angstrom": 0.096, "dopants": {"Rb": {"effective_coordination_number": 6.05, "oxygen_bond_angstrom": 2.97, "share_of_its_oxygens_on_Si": 0.53, "share_of_its_oxygens_on_Hf": 0.38}, "Ta": {"effective_coordination_number": 4.79, "oxygen_bond_angstrom": 1.926, "share_of_its_oxygens_on_Si": 0.0, "share_of_its_oxygens_on_Hf": 0.67}}, "Si_O_Si_bridges": 47, "oxygens_on_one_Si": 2, "O_O_bonds": 0}, "structure_from_the_learned_potentials": {"cell_angstrom": [10.5, 10.5, 30.0], "elements": "O O O O O Si Si O O O O O O O Si O O Si O O O Si Si Si Si O O Si O O O Si O Si O O O O O O O Si O O O Si O Si O O Si Si O O Si O Si O O Si Si O O O Si O Si O O Si O Si O O O O Hf Hf O Hf Hf O O O O O O O O Hf O O Hf Hf O Hf O Hf Hf O O O Hf O Hf Hf O Hf O Hf O O O O Hf O Hf Hf O Hf O Hf O Hf O O O O O O O O O O O O O O O Hf Hf Hf O O O O Rb Rb O O Rb Rb Rb Ta O O Rb O Ta O", "tags": "0001000011000001111000010111010011111001001001101011111011010011100111102112122122111112222121222111112112221121221212221112111222121122212121121111111111111111", "positions_angstrom": [[8.595, 2.858, 5.412], [7.49, 2.323, 7.722], [4.572, 2.184, 8.007], [4.978, 6.403, 11.935], [8.938, 7.068, 8.664], [7.246, 3.088, 6.313], [4.482, 1.883, 6.417], [7.182, 4.684, 6.596], [8.044, 3.139, 11.987], [5.076, 0.085, 9.412], [0.291, 10.341, 8.077], [3.583, 8.041, 5.96], [9.866, 8.601, 6.37], [5.073, 6.066, 6.524], [10.054, 2.414, 6.014], [10.281, 4.685, 11.826], [2.271, 5.819, 12.181], [5.099, 1.69, 9.444], [3.987, 2.24, 10.485], [5.875, 2.416, 5.733], [7.478, 7.368, 6.562], [3.532, 6.531, 6.564], [8.811, 2.454, 8.644], [5.631, 7.878, 11.478], [6.568, 6.095, 7.099], [9.072, 3.681, 9.638], [2.7, 10.173, 10.594], [4.102, 2.361, 12.108], [2.935, 6.519, 8.085], [3.511, 4.978, 10.084], [10.207, 0.818, 5.676], [3.209, 9.513, 6.548], [3.966, 3.93, 12.46], [10.331, 8.905, 11.844], [0.92, 9.972, 12.453], [2.945, 1.325, 12.639], [9.054, 1.155, 9.562], [2.65, 5.409, 5.75], [6.499, 6.269, 8.72], [6.505, 2.191, 10.1], [4.184, 0.282, 6.172], [2.167, 3.931, 6.292], [1.021, 5.694, 9.831], [8.343, 9.506, 8.189], [10.048, 2.59, 7.624], [7.698, 6.71, 9.711], [5.621, 1.96, 12.561], [9.527, 10.202, 9.086], [8.066, 5.63, 10.852], [0.786, 3.398, 5.588], [3.745, 5.348, 11.677], [2.582, 10.164, 12.264], [10.027, 9.369, 10.33], [4.483, 8.309, 10.392], [0.833, 5.903, 11.454], [2.064, 4.099, 7.926], [3.836, 9.549, 9.613], [3.425, 9.152, 13.063], [1.741, 9.798, 5.952], [8.857, 4.266, 11.136], [8.673, 8.107, 7.394], [3.147, 9.31, 8.15], [0.305, 7.369, 11.778], [6.238, 8.82, 12.682], [7.634, 9.753, 12.951], [3.262, 2.797, 5.887], [2.335, 5.307, 8.997], [7.013, 7.862, 10.58], [7.609, 0.453, 11.798], [6.992, 1.92, 11.653], [8.958, 8.835, 12.652], [0.245, 10.005, 6.486], [3.839, 2.721, 24.521], [4.904, 2.63, 20.796], [9.874, 3.988, 18.709], [1.398, 2.72, 24.582], [8.609, 1.012, 20.409], [2.547, 4.47, 24.156], [9.047, 7.969, 22.567], [0.852, 9.779, 19.42], [10.459, 6.219, 23.057], [9.088, 9.725, 24.518], [4.91, 6.29, 20.98], [2.392, 6.381, 20.659], [7.22, 4.511, 18.818], [4.892, 9.72, 20.948], [1.812, 4.727, 18.97], [9.087, 2.724, 24.52], [6.646, 2.722, 24.575], [2.546, 0.969, 24.155], [6.327, 0.972, 22.756], [7.655, 6.163, 20.756], [7.793, 4.471, 24.149], [3.385, 4.564, 20.451], [1.398, 9.718, 24.58], [10.46, 2.721, 23.051], [9.05, 0.978, 22.564], [0.814, 2.674, 19.221], [3.532, 0.902, 20.518], [7.651, 9.703, 20.461], [5.158, 2.544, 17.259], [10.067, 0.925, 18.948], [2.546, 7.968, 24.157], [4.552, 0.584, 18.821], [3.393, 1.561, 17.351], [5.208, 6.222, 23.047], [6.323, 4.472, 22.758], [7.794, 7.971, 24.149], [7.387, 7.761, 18.827], [6.036, 2.842, 19.068], [3.799, 0.972, 22.57], [10.118, 8.137, 18.974], [6.647, 6.222, 24.573], [3.84, 9.724, 24.527], [8.678, 7.966, 20.415], [3.798, 7.976, 22.57], [3.614, 8.075, 20.458], [7.796, 0.972, 24.147], [1.075, 0.971, 22.766], [10.462, 9.719, 23.051], [10.217, 6.186, 20.68], [8.747, 4.387, 20.335], [2.407, 2.752, 20.53], [5.209, 2.721, 23.048], [4.859, 7.878, 18.901], [2.094, 8.101, 18.875], [10.17, 2.718, 20.943], [1.073, 4.472, 22.77], [1.4, 6.219, 24.588], [3.842, 6.222, 24.524], [10.136, 9.744, 20.98], [6.647, 9.722, 24.575], [2.081, 0.878, 18.906], [2.33, 9.726, 20.813], [9.044, 4.477, 22.565], [3.796, 4.476, 22.567], [9.088, 6.221, 24.529], [7.612, 2.78, 20.683], [1.075, 7.966, 22.768], [6.181, 9.661, 18.807], [5.208, 9.722, 23.052], [6.144, 6.214, 19.367], [10.26, 3.938, 15.494], [6.324, 7.973, 22.758], [4.707, 4.653, 19.014], [7.802, 10.358, 14.378], [7.999, 1.966, 16.256], [5.173, 0.013, 14.758], [2.388, 5.065, 15.51], [1.701, 2.784, 17.248], [3.138, 7.805, 15.913], [0.768, 1.471, 14.7], [1.314, 2.097, 9.951], [1.064, 4.548, 16.568], [7.181, 1.126, 18.881], [0.538, 6.29, 17.349], [8.574, 8.155, 16.262], [6.414, 9.621, 16.982], [0.974, 6.523, 19.194], [2.943, 0.359, 16.021]]}, "structure_after_r2SCAN": {"cell_angstrom": [10.5, 10.5, 30.0], "elements": "O O O O O Si Si O O O O O O O Si O O Si O O O Si Si Si Si O O Si O O O Si O Si O O O O O O O Si O O O Si O Si O O Si Si O O Si O Si O O Si Si O O O Si O Si O O Si O Si O O O O Hf Hf O Hf Hf O O O O O O O O Hf O O Hf Hf O Hf O Hf Hf O O O Hf O Hf Hf O Hf O Hf O O O O Hf O Hf Hf O Hf O Hf O Hf O O O O O O O O O O O O O O O Hf Hf Hf O O O O Rb Rb O O Rb Rb Rb Ta O O Rb O Ta O", "tags": "0001000011000001111000010111010011111001001001101011111011010011100111102112122122111112222121222111112112221121221212221112111222121122212121121111111111111111", "positions_angstrom": [[8.595, 2.858, 5.412], [7.49, 2.323, 7.722], [4.572, 2.184, 8.007], [4.925, 6.384, 11.912], [8.938, 7.068, 8.664], [7.246, 3.088, 6.313], [4.482, 1.883, 6.417], [7.182, 4.684, 6.596], [7.976, 3.178, 11.984], [5.008, 0.096, 9.47], [0.291, 10.341, 8.077], [3.583, 8.041, 5.96], [9.866, 8.601, 6.37], [5.073, 6.066, 6.524], [10.054, 2.414, 6.014], [10.253, 4.689, 11.779], [2.204, 5.903, 12.148], [5.04, 1.7, 9.478], [3.921, 2.275, 10.492], [5.875, 2.416, 5.733], [7.478, 7.368, 6.562], [3.532, 6.531, 6.564], [8.811, 2.454, 8.644], [5.538, 7.874, 11.457], [6.568, 6.095, 7.099], [9.019, 3.691, 9.634], [2.585, 10.204, 10.554], [3.999, 2.378, 12.128], [2.935, 6.519, 8.085], [3.475, 4.963, 10.096], [10.207, 0.818, 5.676], [3.209, 9.513, 6.548], [3.806, 3.946, 12.481], [10.186, 8.936, 11.898], [0.817, 9.991, 12.431], [2.852, 1.324, 12.614], [9.054, 1.157, 9.562], [2.65, 5.409, 5.75], [6.499, 6.269, 8.72], [6.455, 2.172, 10.136], [4.184, 0.282, 6.172], [2.167, 3.931, 6.292], [1.012, 5.742, 9.811], [8.343, 9.506, 8.189], [10.048, 2.59, 7.624], [7.677, 6.744, 9.718], [5.522, 2.038, 12.591], [9.527, 10.202, 9.086], [8.037, 5.662, 10.853], [0.786, 3.398, 5.588], [3.667, 5.363, 11.686], [2.469, 10.18, 12.24], [9.916, 9.35, 10.352], [4.4, 8.284, 10.353], [0.759, 5.958, 11.433], [2.064, 4.099, 7.926], [3.76, 9.566, 9.638], [3.364, 9.132, 12.922], [1.741, 9.798, 5.952], [8.804, 4.287, 11.135], [8.673, 8.107, 7.394], [3.147, 9.31, 8.15], [0.125, 7.375, 11.8], [6.112, 8.803, 12.656], [7.412, 9.759, 13.092], [3.262, 2.797, 5.887], [2.335, 5.307, 8.997], [6.939, 7.881, 10.56], [7.528, 0.518, 11.982], [6.903, 1.959, 11.716], [8.849, 8.984, 12.772], [0.245, 10.005, 6.486], [2.152, 2.149, 24.692], [3.252, 2.044, 20.962], [8.252, 3.382, 18.848], [-0.289, 2.148, 24.753], [6.994, 0.428, 20.574], [0.86, 3.898, 24.327], [7.36, 7.397, 22.738], [-0.759, 9.22, 19.608], [8.772, 5.647, 23.228], [7.401, 9.153, 24.689], [3.239, 5.717, 21.14], [0.733, 5.805, 20.819], [5.619, 3.932, 18.974], [3.241, 9.149, 21.101], [0.214, 4.173, 19.081], [7.4, 2.152, 24.691], [4.959, 2.15, 24.746], [0.859, 0.397, 24.326], [4.64, 0.4, 22.928], [6.002, 5.575, 20.95], [6.106, 3.899, 24.32], [1.751, 3.986, 20.62], [-0.289, 9.146, 24.751], [8.774, 2.149, 23.222], [7.363, 0.406, 22.735], [-0.786, 2.082, 19.35], [1.912, 0.331, 20.669], [6.012, 9.121, 20.613], [3.63, 1.998, 17.407], [8.464, 0.356, 19.105], [0.859, 7.396, 24.328], [2.981, 0.011, 18.974], [1.904, 0.992, 17.46], [3.522, 5.65, 23.218], [4.636, 3.9, 22.929], [6.107, 7.399, 24.32], [5.787, 7.157, 19.001], [4.435, 2.255, 19.266], [2.112, 0.4, 22.741], [8.509, 7.572, 19.161], [4.96, 5.65, 24.744], [2.153, 9.152, 24.698], [7.045, 7.383, 20.598], [2.111, 7.404, 22.742], [1.978, 7.508, 20.639], [6.109, 0.4, 24.318], [-0.612, 0.399, 22.937], [8.775, 9.147, 23.222], [8.561, 5.595, 20.821], [7.13, 3.802, 20.503], [0.761, 2.175, 20.672], [3.522, 2.149, 23.22], [3.251, 7.312, 19.091], [0.488, 7.554, 19.048], [8.537, 2.148, 21.084], [-0.614, 3.9, 22.941], [-0.287, 5.647, 24.759], [2.155, 5.65, 24.695], [8.476, 9.189, 21.138], [4.96, 9.15, 24.746], [0.496, 0.278, 18.996], [0.683, 9.176, 20.996], [7.357, 3.906, 22.736], [2.109, 3.904, 22.738], [7.401, 5.649, 24.7], [5.973, 2.198, 20.837], [-0.612, 7.394, 22.94], [4.59, 9.079, 18.967], [3.521, 9.15, 23.223], [4.526, 5.627, 19.564], [9.016, 3.552, 15.551], [4.638, 7.401, 22.93], [3.101, 4.053, 19.207], [7.334, 10.249, 14.566], [6.89, 2.09, 16.712], [4.467, 0.004, 15.09], [1.136, 4.721, 15.866], [0.216, 2.236, 17.375], [2.187, 7.496, 16.378], [-0.51, 1.046, 14.73], [1.191, 2.221, 10.235], [-0.26, 4.097, 16.768], [5.6, 0.54, 19.012], [-1.042, 5.746, 17.515], [7.156, 7.582, 16.563], [4.778, 8.897, 17.122], [-0.65, 5.979, 19.372], [1.725, -0.086, 15.967]]}, "run_times": ["melt and quench of 2 cells with the learned potential PET-MAD, 64 runs (160 atoms): 2,483 to 6,581 s each on 4 vCPUs (AMD EPYC, Intel Xeon).", "r²SCAN relaxation, 122 runs (160 atoms): 119 to 1,539 s each on 16 vCPUs (AMD EPYC, Intel Xeon).", "HSE06 single point, 3 runs (160 atoms): 380 to 467 s each on 16 vCPUs (AMD EPYC)."]}